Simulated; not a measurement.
{"formula": "Rb(O2)4", "space_group": "C2/m", "property": "magnetic ground state among collinear orders", "method": {"name": "r²SCAN+rVV10", "program": "dft", "known_error": "On oxides and halides that come out as metals without a U in our tests, it told rightly whether a magnet has a net moment or is an antiferromagnet in 25 of 44, and gave moments to 32 of 38 that have no magnetic order. Its competing phases and elements may have used any of our builds. Put on one zero, their energies agreed within 0.13 meV per atom in nine of ten, but about one magnetic run in fifty ended in another state."}, "notes": ["The moments are spins alone, and a site's is that within a sphere whose radius is about 0.4 of its atom's shortest bond.", "A label such as O1 counts that element's sites, in the structure's order.", "r²SCAN+rVV10 can give a metal moments that are too large, or that the real one lacks, and can choose the wrong order."], "caution": "Some of these results are doubtful; see the notes after them.", "structure": {"cell": {"a": 9.601, "b": 5.347, "c": 6.585, "beta": 126.77}, "sites": [["Rb", "2a", 0, 0, 0], ["O", "4i", 0.2784, 0, 0.9375], ["O", "4i", 0.3163, 0, 0.7866], ["O", "8j", 0.0281, 0.2573, 0.4381]], "relaxed_in": "r²SCAN+rVV10", "starting_structure": "a guess, made by putting other elements into another crystal's structure, and relaxing or resizing it with learned potentials"}, "values": {"magnetic_order": "ferrimagnetic", "kind_of_order_is_decided_in_this_method": true, "net_moment_μB_per_formula_unit": 3.0, "magnetisation_T": 0.26, "site_moments_μB": {"O1": 0.49, "O2": 0.47, "O3": [0.49, -0.52]}, "spin_polarisation_at_fermi_level_percent": -95, "whole_band_gap_of_the_insulating_spin_eV": 1.5, "list_of_orders": [{"order": "the ground state's order (spins opposed in half of the O2–O3 pairs at 2.69 Å, all of the O3–O3 pairs at 2.73 Å, none of the O2–O2 pairs at 2.88 Å and half of the O1–O3 pairs at 2.93 Å)", "energy_meV_per_magnetic_atom": -4.9}, {"order": "spins opposed in half of the O2–O3 pairs at 2.69 Å, all of the O3–O3 pairs at 2.73 Å, all of the O2–O2 pairs at 2.88 Å and half of the O1–O3 pairs at 2.93 Å", "energy_meV_per_magnetic_atom": -1.8}, {"order": "spins opposed in all of the O2–O3 pairs at 2.69 Å, none of the O3–O3 pairs at 2.73 Å, none of the O2–O2 pairs at 2.88 Å and all of the O1–O3 pairs at 2.93 Å", "energy_meV_per_magnetic_atom": 0}]}, "ground_state": {"method": "r²SCAN+rVV10", "program": "dft", "energy_above_hull_meV_per_atom": 0}, "notes_on_the_results": {"notes": ["By their coarse meshes of k-points, the list's energies can be several meV off.", "The polarisation is averaged over about 0.1 eV, and is negative since it favours the minority spin.", "The crystal's relaxation began in space group Cm with 9 atoms in the primitive cell, and ended within 0.03 Å of the higher symmetry of space group C2/m.", "The crystal's strongest bonds, judged by their lengths, formed chains before its relaxation, and now form a three-dimensional network.", "Spins are parallel out to 1.25 Å, and opposed in all of the O3–O3 pairs at 2.60 Å and in half of the O2–O3 pairs at 2.69 Å.", "This is the lowest state found from 20 collinear starts. The list's distances and energies, per O, are from rougher runs with fewer k-points, on the structure relaxed from parallel spins. With the two compared states relaxed and with the full k-points, this state lies 11.3 meV per O below the state that parallel spins led to. Some spins of a parallel start turned over by themselves, so there is no relaxed parallel state to compare with. The list leaves out further states, from +0.5 up.", "In its magnetic order, a distortion shifts atoms by up to 0.08 Å, which is averaged out in the structure that is given.", "It is a half-metal, with its gap in the majority spin. The crystal's O₂ or O₃ groups have unpaired electrons, which r²SCAN+rVV10 spreads into a band. The superoxides of K, Rb and Cs are really insulators (Kováčik et al., 2012, arXiv:1206.1423), and this crystal may well be one too."]}}